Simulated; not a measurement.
{"formula": "Rb2NaMnO4", "space_group": "P2_1/m", "property": "orbital make-up of the electronic states", "method": {"name": "r²SCAN+U (U = 1.7 eV on Mn), with Löwdin's projections of the states", "program": "our DFT code", "known_error": "In our tests on eleven compounds of Cr to Ni, VASP's U, which acts on other orbitals than our DFT code's, gave the d states 1 to 9 points more of the valence edge, in one made the lowest empty state another band's, and moved the d states' centre up by up to 0.4 eV and the anion's p down by up to 0.6 in the five where those were compared, while another choice of orbitals often changes a share by 10 to 60% of itself."}, "notes": ["Our DFT code projects the states on free atoms' orbitals, made orthogonal by Löwdin's method, and our own script averages over energy, so counts and shares are approximate.", "A shell's centre is the mean energy of the middle 80% of its filled states, over all its element's atoms, and its marks are the means around their 10% and 90% points. Its count includes its share of the bonds, so a formally empty shell has one too.", "What a shell has below the lowest energy that is counted, as in the 2s bands of N, O and F, is left out, so its count can be short.", "Energies are from the valence-band top, and states are counted down to −12 eV, or −17 for Rb 4p. A shell may have gaps between its marks, so its centre is a mean and needn't be a level. Weight in a distant band can pull a mark far out, and the centre too.", "The U lowers the filled states of the shell that it acts on and raises the empty ones, so these figures depend on its size.", "The shares of the highest filled and the lowest empty state are means over any states that are degenerate with them. Those within 0.3 eV can differ, since a flatter band nearby can outweigh that state.", "The rest of the states lies in shells that aren't named, such as most elements' outer s, or in no orbital, as between the atoms. Most metals' empty p shells aren't projected on, so their neighbours' counts and shares take in part of that weight.", "These states are calculated without spin–orbit coupling, which would split Rb 4p.", "The remaining notes are on the crystal's structure and ground state.", "In our tests on oxides, the gap in r²SCAN with a U missed measured ones by 0.5 eV on average, and was about as often too wide as too narrow.", "r²SCAN+U can choose the wrong magnetic order, or give one to a crystal that really has none."], "caution": "The crystal's structure or ground state is in some doubt; see the notes after the results.", "structure": {"cell": {"a": 5.903, "b": 5.963, "c": 7.869, "beta": 92.45}, "sites": [["Rb", "2e", 0.1298, 0.25, 0.1749], ["Rb", "2e", 0.6953, 0.25, 0.489], ["Na", "2e", 0.6205, 0.25, 0.9702], ["Mn", "2e", 0.2015, 0.25, 0.7446], ["O", "2e", 0.2002, 0.25, 0.5307], ["O", "2e", 0.9338, 0.25, 0.8145], ["O", "4f", 0.3423, 0.0218, 0.8242]], "relaxed_in": "r²SCAN+U (U = 1.7 eV on Mn)", "starting_structure": "a measured one from the Crystallography Open Database"}, "values": {"filled_shells": {"Rb 4p": {"electrons_per_atom": 6.0, "centre_eV": -10.31, "lower_mark_eV": -10.7, "upper_mark_eV": -9.9}, "Mn 3d": {"electrons_per_atom": 4.8, "centre_eV": -4.28, "lower_mark_eV": -5.5, "upper_mark_eV": -0.9}, "O 2p": {"electrons_per_atom": 5.0, "centre_eV": -2.76, "lower_mark_eV": -4.6, "upper_mark_eV": -1.1}}, "shares_within_0.3_eV_of_the_valence_band_top_percent": {"O 2p": 63, "Mn 3d": 33, "the rest": 4}, "shares_within_0.3_eV_of_the_conduction_band_bottom_percent": {"Mn 3d": 50, "O 2p": 40, "the rest": 10}, "shares_of_the_highest_filled_state_percent": {"O 2p": 66, "Mn 3d": 32, "the rest": 3}, "shares_of_the_lowest_empty_state_percent": {"Mn 3d": 50, "O 2p": 35, "the rest": 15}, "other_spins_edge_below_the_valence_band_top_eV": 1.15, "other_spins_edge_above_the_conduction_band_bottom_eV": 0.77, "top_and_bottom_have_opposite_spins": false}, "ground_state": {"method": "r²SCAN+U", "program": "our DFT code", "energy_above_hull_meV_per_atom": 0, "magnetic_order": "ferromagnetic", "kind_of_order_is_decided_in_this_method": false}, "notes_on_the_results": {"notes": ["The highest energy at which Rb 4p holds most of the states is −9.87 eV, and the next band begins 4.30 eV above that.", "The remaining notes are on the crystal's structure and ground state.", "The magnetic order is undecided, since the lowest states are too close to rank with confidence.", "The gap depends on the order: in r²SCAN+U and on the same k-points, another state, with opposed spins and no net moment, has a gap that is 0.18 eV wider.", "The electrons with a U may settle in several states, and this is the lowest that a search found in this cell."]}, "run_times": {"this_property": ["Our DFT code, r²SCAN+U single point with density of states (16 atoms, 100 k-points, 700-point k-mesh for the density of states, spin-polarised): 94 s on 16 vCPUs (AMD EPYC)."]}}